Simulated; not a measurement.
{"formula": "UCl2F2", "space_group": "C2/m", "property": "magnetic ground state among collinear orders", "method": {"name": "r²SCAN+rVV10", "program": "dft", "known_error": "On compounds of Ce, Yb and the actinides in our tests, it told rightly whether a magnet has a net moment or is an antiferromagnet in 29 of 41, and gave moments to 30 of 43 that have no magnetic order. Its competing phases and elements may have used any of our builds. Put on one zero, their energies agreed within 0.13 meV per atom in nine of ten, but about one magnetic run in fifty ended in another state."}, "notes": ["The moments are spins alone, and a site's is that within a sphere whose radius is about 0.4 of its atom's shortest bond.", "A label such as F2 counts that element's sites, in the structure's order.", "The values with spin–orbit coupling rest on a further run, with no atom moved and the spins started along c. All the others leave it out. A small change in an actinide's spin doesn't show that the coupling matters little.", "A partly filled 5f shell has several states in r²SCAN, and a calculation can end in one that is up to 0.1 eV per atom above the lowest, with another gap and another ranking of the magnetic orders. In our tests against measurement, r²SCAN bound uranium's fluorides and chlorides too strongly, by 0.06 to 0.24 eV per atom, and most at its highest valences.", "The moments on uranium are the spins alone, without the orbital moment, which opposes the spin and is usually as large or larger. The real moments on uranium, and their order, may be quite different, or they may vanish.", "r²SCAN puts the filled 5f levels of uranium too high and the empty ones too low, so the real gap may be much wider than r²SCAN's, as it was by 1.5 to 2 eV in our tests of three dioxides.", "With spin–orbit coupling a gap in r²SCAN+rVV10 is usually too narrow, so it needn't be nearer the real one than the gap without."], "caution": "Some of these results are doubtful; see the notes after them.", "structure": {"cell": {"a": 9.52, "b": 8.418, "c": 5.537, "beta": 99.14}, "sites": [["U", "4i", 0.1949, 0, 0.4403], ["Cl", "8j", 0.1204, 0.299, 0.2738], ["F", "4i", 0.0593, 0, 0.7245], ["F", "4i", 0.3135, 0, 0.1712]], "relaxed_in": "r²SCAN+rVV10", "starting_structure": "a calculated one, made by putting other elements into a structure from the Materials Project or the Crystallography Open Database and relaxing it with the learned potential PET-OMat"}, "values": {"magnetic_order": "ferromagnetic", "kind_of_order_is_decided_in_this_method": false, "net_moment_μB_per_formula_unit": 2.0, "magnetisation_T": 0.21, "site_moments_μB": {"U": 1.54, "F2": -0.04}, "with_spin_orbit": {"sizes_of_spin_moments_μB": {"U": 1.46}, "net_spin_moment_μB_per_formula_unit": 1.91}, "without_it_on_the_same_k_points": {"sizes_of_spin_moments_μB": {"U": 1.54}, "net_spin_moment_μB_per_formula_unit": 2.0}, "list_of_orders_from_another_structure_or_filling": [{"order": "spins opposed in none of the U–U pairs at 3.89 Å, half at 4.37 Å and none at 5.44 Å", "energy_meV_per_magnetic_atom": -39}, {"order": "spins opposed in none of the U–U pairs at 3.89 Å, half at 4.37 Å and all at 5.44 Å", "energy_meV_per_magnetic_atom": -39}, {"order": "spins opposed in all of the U–U pairs at 3.89 Å, half at 4.37 Å and none at 5.44 Å", "energy_meV_per_magnetic_atom": -38}, {"order": "spins opposed in all of the U–U pairs at 3.89 Å, half at 4.37 Å and all at 5.44 Å", "energy_meV_per_magnetic_atom": -38}, {"order": "parallel spins", "energy_meV_per_magnetic_atom": 0}]}, "ground_state": {"method": "r²SCAN+rVV10", "program": "dft", "energy_above_hull_meV_per_atom": 66}, "notes_on_the_results": {"notes": ["By their coarse meshes of k-points, the list's energies can be several meV off.", "The magnetic order is undecided, since the lowest states are too close to rank with confidence. One of them has opposed spins and no net moment, and the values are for another.", "This is the lowest state found from 18 collinear starts. The list's distances and energies, per U, are from rougher runs with fewer k-points, on the structure to which parallel spins first relaxed. With the two compared states relaxed and with the full k-points, the best other state lies 0.3 meV per U higher. The gap depends on the order: in r²SCAN+rVV10 and on the same k-points, another state, with opposed spins and no net moment, has a gap that is 0.06 eV wider. The list leaves out further states, from −37 up.", "Parallel spins gain 49 meV per U by a distortion that changes the crystal's symmetry, to which an opposed order led, and the comparison allows for that. Much of that gain may come from another filling of the f orbitals, and not from the atoms' moves.", "A distortion to a lower symmetry strains the crystal by up to 0.3% and shifts atoms by up to 0.04 Å, which is averaged out in the structure that is given.", "The list is from before parallel spins gained 49 meV per U, so its differences hold much of that gain, and aren't couplings of the spins."]}}